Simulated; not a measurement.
{"material": "amorphous SiO₂/largely crystalline HfO₂ with an oxide layer of 75% P and 25% Pr", "family": "dipole layers between amorphous silica and largely crystalline hafnia", "design": {"dopant": "P", "codopant": "Pr", "share": 25}, "added_cations_1e14_per_cm2": {"P": 5.44, "Pr": 1.81}, "method": "Learned potentials made this structure. NEP89 quenched the two films, and PET-MAD relaxed them, and then, with every mass set to 25 u, melted the middle of the stack at 5000 K, held it at 3200 K for 4.5 ps, cooled it to 1400 K in 9 ps and then to 100 K, and relaxed it. r²SCAN in our DFT code at 500 eV (PAW, Γ point, dipole correction) then relaxed it for up to 12 steps, towards 0.12 eV/Å. Atoms tagged 0 stayed where the potentials put them, and those tagged 2 moved as one body. The undoped stacks' and crystalline oxides' values were calculated beforehand in our DFT code, with the same PAW files. A threshold shift is the vacuum step of a blank, which is the same stack with a layer of HfO₂, less this stack's. The learned potential is poor for open 4f shells, so it melted La in place of Pr, and only the DFT relaxation tells the two apart. There Pr is trivalent, with its 4f electrons held in the core, so their levels are left out of the gap. In trials with P alone, no chain of bonds joined the silica to the hafnia in 3 of 16 cells. The shift of such a cell is that of two separate faces with the oxide between them, and not of a bonded gate stack.", "check_against_measurements": "This method missed its check: for six elements, differences between mean shifts were 0.32 V off, where 0.25 was allowed and predicting no change gives 0.44. That supports a large change's direction, and not its size. The other quantities are unchecked. No measured shift was compared for P. No measured shift was compared for Pr.", "limits": "There is no silicon channel, gate metal or fixed charge, and the layer was put at the interface by hand. The potentials have no explicit long-range electrostatics. PET-MAD's energies favour large dipoles more than r²SCAN's do, so it probably exaggerates differences between layers. The slab's free faces can set its gap. The melt's height is fixed by an assumed volume for each oxide, which the added thickness mostly repeats.", "note": "This is one small glass. Its step scatters from glass to glass by 0.6 to 1.2 V, depending on the layer, so only the mean of many is a prediction. A state's shares are as our DFT code divides it among the atoms, and another division would give other shares.", "caution": "Some of these results are doubtful; see the notes after them.", "zero_of_the_shifts": "The blank only adds HfO₂ to HfO₂, which should shift nothing, yet its vacuum step lies 0.26 ± 0.05 V from that of the stack with no layer, for an unknown cause. So the zero of these shifts is unsure by about that much, and those from the blank were mostly more negative than the measured ones.", "threshold_shift_of_all_cells_V": {"mean": -0.481, "standard_error": 0.098, "cells": 127, "mean_from_the_stack_with_no_layer": -0.208}, "r2SCAN": {"vacuum_step_hafnia_less_silica_eV": -1.983, "slab_gap_eV": 3.485, "highest_filled_state_shares": {"O": 0.95, "Si": 0.03, "Hf": 0.0, "Pr": 0.01, "P": 0.0}, "lowest_empty_state_shares": {"O": 0.45, "Si": 0.0, "Hf": 0.55, "Pr": 0.0, "P": 0.0}, "threshold_shift_V": 0.838, "largest_force_left_eV_per_angstrom": 0.086, "dopants": {"P": {"effective_coordination_number": 3.88, "oxygen_bond_angstrom": 1.536, "share_of_its_oxygens_on_Si": 0.0, "share_of_its_oxygens_on_Hf": 0.77}, "Pr": {"effective_coordination_number": 4.34, "oxygen_bond_angstrom": 2.328, "share_of_its_oxygens_on_Si": 0.56, "share_of_its_oxygens_on_Hf": 0.44}}, "Si_O_Si_bridges": 44, "oxygens_on_one_Si": 8, "O_O_bonds": 0}, "structure_from_the_learned_potentials": {"cell_angstrom": [10.5, 10.5, 30.0], "elements": "O O O O O O O O O Si O O Si Si O Si Si Si O O O O O O O Si O O O O O Si O O O O O O O O O O Si Si Si O Si O O O Si O O O Si Si O O Si Si Si O Si O Si Si O O Si O Si Si O Hf O O Hf Hf Hf O O Hf Hf O O O O Hf O O O O Hf Hf Hf Hf Hf O O O O Hf Hf O O O Hf O Hf O O O Hf Hf O O Hf O O Hf O Hf O O O Hf Hf O O O O O O Hf O O O O O O O O O O O O O O O Pr Pr O O O O O O O O P P O P O O P O P O P", "tags": "01101110110101000101001000100111001000011100110111111101000100000100111121112212122111121122111111222112222212221121222222121221111122122212111111111111111111111111111111", "positions_angstrom": [[2.528, 2.356, 7.73], [3.845, 8.978, 9.381], [9.658, 0.715, 10.396], [9.384, 2.866, 5.457], [3.804, 4.859, 11.473], [1.217, 4.637, 11.387], [9.441, 10.353, 12.822], [5.701, 1.542, 8.115], [4.195, 2.43, 10.24], [2.382, 8.327, 9.649], [9.777, 0.232, 5.727], [2.345, 7.141, 10.793], [1.121, 2.605, 8.504], [9.449, 1.218, 11.946], [4.651, 5.591, 5.187], [5.046, 5.304, 8.342], [5.757, 1.38, 6.502], [10.152, 9.81, 9.679], [10.267, 6.33, 7.543], [8.152, 2.135, 12.365], [6.161, 8.542, 7.845], [0.676, 4.146, 8.347], [7.42, 7.362, 15.475], [8.3, 8.687, 6.175], [2.06, 7.514, 8.328], [2.782, 2.344, 6.111], [4.206, 9.334, 12.634], [6.246, 7.569, 5.402], [6.214, 5.723, 7.31], [9.741, 8.695, 10.818], [1.291, 9.57, 9.704], [2.444, 5.782, 11.705], [2.756, 3.814, 5.424], [6.211, 10.37, 6.028], [6.773, 2.018, 10.311], [10.495, 1.789, 7.663], [9.468, 9.701, 8.181], [2.093, 6.323, 6.018], [4.251, 1.66, 5.889], [6.046, 8.719, 10.594], [1.318, 2.282, 10.054], [6.648, 8.362, 13.126], [6.706, 8.83, 6.348], [8.045, 3.649, 6.044], [5.725, 9.256, 12.136], [5.488, 2.874, 12.43], [3.29, 5.213, 6.006], [5.108, 6.785, 14.598], [0.106, 2.328, 12.311], [4.926, 6.632, 9.278], [4.101, 3.256, 11.65], [5.701, 4.074, 9.121], [6.309, 0.288, 12.264], [9.664, 7.424, 13.039], [1.117, 7.121, 7.057], [6.618, 1.801, 11.9], [1.428, 1.684, 5.463], [7.371, 4.934, 5.215], [9.78, 4.975, 8.309], [1.336, 2.999, 11.492], [6.162, 5.963, 5.704], [6.855, 2.518, 6.067], [9.676, 9.382, 6.611], [8.59, 4.231, 7.484], [10.389, 1.69, 6.031], [5.301, 8.232, 9.23], [3.717, 4.89, 7.536], [0.492, 8.458, 6.365], [6.624, 7.031, 14.08], [9.243, 5.225, 9.815], [5.566, 2.498, 9.372], [10.06, 8.877, 12.422], [3.567, 9.061, 24.813], [0.834, 7.215, 14.392], [0.037, 5.323, 21.273], [2.561, 7.982, 15.237], [1.818, 2.66, 24.382], [1.819, 7.91, 24.38], [3.666, 6.424, 15.814], [7.07, 6.62, 24.749], [0.401, 2.594, 20.478], [3.567, 5.246, 23.282], [5.318, 7.909, 24.381], [10.322, 4.13, 16.651], [2.195, 6.214, 13.203], [7.037, 5.445, 21.147], [6.765, 10.153, 21.224], [0.072, 10.496, 23.281], [0.042, 7.709, 20.347], [0.977, 5.452, 18.961], [0.066, 3.811, 24.806], [5.317, 9.376, 22.993], [0.25, 3.663, 18.647], [5.267, 4.416, 20.614], [6.13, 8.093, 21.065], [8.595, 7.866, 16.906], [8.914, 6.094, 20.289], [1.046, 8.966, 13.131], [0.069, 6.622, 24.749], [3.57, 1.371, 24.755], [1.819, 4.125, 22.991], [5.439, 1.103, 20.606], [2.274, 1.714, 20.656], [8.821, 9.38, 22.989], [1.821, 1.398, 22.801], [8.822, 6.651, 22.794], [8.818, 2.658, 24.375], [0.069, 9.063, 24.806], [8.848, 2.301, 20.791], [7.066, 3.809, 24.802], [5.315, 1.397, 22.795], [7.07, 1.37, 24.746], [9.544, 9.388, 19.922], [1.646, 6.402, 20.525], [5.318, 6.648, 22.797], [8.956, 3.971, 19.594], [5.317, 2.659, 24.376], [8.818, 4.128, 22.987], [8.824, 1.4, 22.793], [0.068, 5.245, 23.28], [1.821, 6.647, 22.797], [7.069, 10.493, 23.28], [7.929, 9.468, 18.144], [3.568, 3.812, 24.808], [5.054, 8.873, 19.545], [7.068, 5.245, 23.28], [3.568, 10.494, 23.286], [8.732, 6.571, 18.346], [4.068, 2.671, 20.835], [7.961, 7.979, 20.497], [2.946, 7.548, 19.409], [10.37, 0.108, 21.172], [1.821, 9.374, 22.989], [8.82, 7.912, 24.377], [6.778, 2.682, 20.844], [3.568, 6.62, 24.752], [0.069, 1.37, 24.752], [5.316, 4.126, 22.986], [3.637, 0.217, 21.199], [7.069, 9.061, 24.806], [8.532, 0.94, 19.351], [10.395, 4.966, 14.256], [2.162, 0.564, 19.019], [10.218, 7.866, 15.901], [2.713, 2.656, 12.277], [1.652, 3.256, 15.184], [4.523, 7.541, 17.411], [3.581, 2.778, 16.845], [6.133, 0.749, 18.717], [2.841, 10.072, 14.284], [9.015, 5.263, 12.078], [3.392, 5.191, 17.537], [4.979, 3.748, 18.706], [1.823, 0.084, 16.53], [3.878, 4.407, 14.956], [0.402, 1.778, 17.765], [5.288, 6.554, 19.687], [3.651, 1.836, 14.621], [0.151, 9.807, 18.283], [3.262, 3.088, 15.307], [1.148, 0.434, 17.829], [1.589, 5.706, 15.786], [3.6, 3.804, 18.054], [3.505, 5.297, 21.158], [7.814, 1.171, 16.841], [4.383, 7.605, 18.918], [7.24, 5.804, 13.241], [0.677, 4.508, 15.48], [2.456, 3.295, 18.947], [7.54, 0.527, 18.12]]}, "structure_after_r2SCAN": {"cell_angstrom": [10.5, 10.5, 30.0], "elements": "O O O O O O O O O Si O O Si Si O Si Si Si O O O O O O O Si O O O O O Si O O O O O O O O O O Si Si Si O Si O O O Si O O O Si Si O O Si Si Si O Si O Si Si O O Si O Si Si O Hf O O Hf Hf Hf O O Hf Hf O O O O Hf O O O O Hf Hf Hf Hf Hf O O O O Hf Hf O O O Hf O Hf O O O Hf Hf O O Hf O O Hf O Hf O O O Hf Hf O O O O O O Hf O O O O O O O O O O O O O O O Pr Pr O O O O O O O O P P O P O O P O P O P", "tags": "01101110110101000101001000100111001000011100110111111101000100000100111121112212122111121122111111222112222212221121222222121221111122122212111111111111111111111111111111", "positions_angstrom": [[2.528, 2.356, 7.73], [3.855, 8.947, 9.411], [9.655, 0.658, 10.405], [9.384, 2.866, 5.457], [3.828, 4.783, 11.41], [1.22, 4.569, 11.365], [9.458, 10.237, 12.814], [5.701, 1.542, 8.115], [4.236, 2.353, 10.241], [2.393, 8.288, 9.668], [9.777, 0.232, 5.727], [2.344, 7.071, 10.792], [1.121, 2.605, 8.504], [9.467, 1.122, 11.964], [4.651, 5.591, 5.187], [5.046, 5.304, 8.342], [5.757, 1.38, 6.502], [10.151, 9.761, 9.68], [10.267, 6.33, 7.543], [8.183, 2.061, 12.382], [6.161, 8.542, 7.845], [0.676, 4.146, 8.347], [7.391, 7.056, 15.337], [8.3, 8.687, 6.175], [2.06, 7.514, 8.328], [2.782, 2.344, 6.111], [4.275, 9.218, 12.534], [6.246, 7.569, 5.402], [6.214, 5.723, 7.31], [9.713, 8.62, 10.779], [1.29, 9.521, 9.748], [2.473, 5.692, 11.666], [2.756, 3.814, 5.424], [6.211, 10.37, 6.028], [6.823, 2.044, 10.311], [10.495, 1.789, 7.663], [9.468, 9.701, 8.181], [2.093, 6.323, 6.018], [4.251, 1.66, 5.889], [6.126, 8.661, 10.55], [1.326, 2.232, 10.04], [6.7, 8.278, 13.092], [6.706, 8.83, 6.348], [8.045, 3.649, 6.044], [5.8, 9.178, 12.083], [5.498, 2.783, 12.441], [3.29, 5.213, 6.006], [5.064, 6.63, 14.393], [0.134, 2.237, 12.304], [4.921, 6.62, 9.278], [4.129, 3.186, 11.639], [5.692, 4.07, 9.123], [6.378, 0.21, 12.194], [9.674, 7.262, 12.953], [1.117, 7.121, 7.057], [6.649, 1.743, 11.889], [1.428, 1.684, 5.463], [7.371, 4.934, 5.215], [9.78, 4.975, 8.309], [1.35, 2.931, 11.482], [6.162, 5.963, 5.704], [6.855, 2.518, 6.067], [9.676, 9.382, 6.611], [8.59, 4.231, 7.484], [10.389, 1.69, 6.031], [5.313, 8.21, 9.224], [3.717, 4.89, 7.536], [0.492, 8.458, 6.365], [6.596, 6.861, 13.915], [9.234, 5.207, 9.8], [5.597, 2.492, 9.373], [10.041, 8.747, 12.378], [3.713, 8.686, 24.613], [0.828, 7.032, 14.318], [0.186, 4.952, 21.084], [2.547, 7.768, 15.188], [1.964, 2.285, 24.183], [1.965, 7.534, 24.18], [3.666, 6.186, 15.619], [7.216, 6.245, 24.549], [0.49, 2.245, 20.306], [3.713, 4.87, 23.082], [5.464, 7.534, 24.181], [10.334, 3.845, 16.503], [2.267, 6.063, 13.191], [7.168, 5.122, 20.953], [6.885, 9.8, 21.036], [0.218, 10.121, 23.082], [0.179, 7.356, 20.166], [1.03, 5.163, 18.751], [0.212, 3.436, 24.606], [5.463, 9.001, 22.793], [0.336, 3.353, 18.471], [5.402, 4.054, 20.398], [6.273, 7.715, 20.869], [8.564, 7.552, 16.762], [9.059, 5.776, 20.094], [1.03, 8.812, 13.088], [0.215, 6.246, 24.549], [3.716, 0.996, 24.555], [1.965, 3.75, 22.791], [5.543, 0.73, 20.408], [2.377, 1.375, 20.478], [8.967, 9.005, 22.789], [1.967, 1.023, 22.601], [8.968, 6.276, 22.595], [8.964, 2.283, 24.176], [0.215, 8.688, 24.607], [8.936, 2.045, 20.64], [7.212, 3.434, 24.602], [5.461, 1.022, 22.595], [7.216, 0.995, 24.546], [9.717, 9.054, 19.749], [1.775, 6.045, 20.32], [5.464, 6.273, 22.597], [9.052, 3.67, 19.427], [5.463, 2.284, 24.176], [8.964, 3.753, 22.788], [8.97, 1.025, 22.593], [0.214, 4.87, 23.081], [1.967, 6.272, 22.597], [7.215, 10.118, 23.08], [8.06, 9.176, 17.997], [3.714, 3.437, 24.608], [5.203, 8.546, 19.362], [7.214, 4.87, 23.08], [3.714, 10.119, 23.086], [8.773, 6.252, 18.189], [4.192, 2.312, 20.634], [8.101, 7.655, 20.34], [3.084, 7.231, 19.265], [10.621, -0.304, 20.993], [1.967, 8.998, 22.789], [8.966, 7.536, 24.177], [6.869, 2.36, 20.656], [3.714, 6.245, 24.552], [0.215, 0.995, 24.552], [5.462, 3.751, 22.786], [3.757, -0.145, 21.006], [7.215, 8.686, 24.606], [8.672, 0.621, 19.253], [10.395, 4.77, 14.138], [2.326, 0.281, 18.813], [10.202, 7.636, 15.822], [2.73, 2.609, 12.255], [1.655, 3.039, 15.014], [4.61, 7.255, 17.227], [3.57, 2.524, 16.667], [6.288, 0.456, 18.527], [2.861, 9.836, 14.169], [9.03, 5.088, 12.03], [3.456, 4.931, 17.373], [5.045, 3.435, 18.496], [1.932, -0.173, 16.348], [3.89, 4.156, 14.784], [0.523, 1.488, 17.602], [5.42, 6.224, 19.471], [3.634, 1.586, 14.452], [0.302, 9.53, 18.134], [3.259, 2.843, 15.129], [1.281, 0.153, 17.654], [1.576, 5.474, 15.694], [3.652, 3.539, 17.876], [3.647, 4.941, 20.961], [8.053, 0.908, 16.733], [4.506, 7.292, 18.732], [7.16, 5.667, 13.017], [0.682, 4.278, 15.344], [2.535, 3.035, 18.808], [7.715, 0.241, 17.983]]}, "notes_on_the_results": {"known_limit": "Where our DFT code holds a lanthanide's 4f shell in the core, it uses pslibrary's PAW files with an added f projector. That projector was set by agreement with VASP, so a repeat in VASP isn't wholly independent. "}, "run_times": ["melt and quench of 2 cells with the learned potential PET-MAD, 64 runs (170 atoms): 2,153 to 7,219 s each on 4 vCPUs (AMD EPYC, Intel Xeon).", "r²SCAN relaxation in our DFT code, 128 runs (170 atoms): 154 to 1,458 s each on 16 vCPUs (AMD EPYC, Intel Xeon).", "HSE06 single point in our DFT code, 4 runs (170 atoms): 589 to 889 s each on 16 vCPUs (AMD EPYC, Intel Xeon)."]}